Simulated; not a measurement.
{"formula": "AgGa(SeO4)2", "space_group": "C2/m", "property": "phonon spectrum", "method": {"name": "harmonic phonons by finite displacements in r²SCAN", "program": "The DFT code for the forces and phonopy 4.13 for the interpolation, with our own scripts for the force constants and sums", "known_error": "In our tests of r²SCAN on insulators without moments, the highest optical frequency at Γ, without any longitudinal shift, was typically 1.3% from the measured one (91 crystals) and the entropy at 298 K 1.2% (62), with nine in ten within about 6 and 4%, but one soft polar mode was 30% too low."}, "notes": ["The force constants are from frozen waves at 6 distinct wavevectors, on a superlattice that is at least 9 Å across.", "The LO–TO splitting is from Born charges and ε∞ found by perturbation theory with r²SCAN.", "The optical frequencies at Γ are without the shift of the longitudinal modes.", "On a superlattice under 10 Å across the displacements may be off by 5% or more, since it has few of the long waves on which they rest.", "The sums over the modes are given whether or not the crystal survives to each temperature, and leave out anharmonicity and thermal expansion.", "An instability between the calculated wavevectors could be missed, as could a weak one to a uniform strain.", "The Debye temperature is that of a Debye spectrum with the same mean frequency, and can lie far from the usual one, which rests on the sound waves.", "The dispersion's lines are in the reciprocal axes of the conventional cell, and run from Γ up to the wave that doubles the primitive cell. A point with * is interpolated, which is least sure for the lowest branches, and can make a real mode imaginary. At ζ = 0 the longitudinal modes have their shift for that direction. On a superlattice under 10 Å across, a low mode with * can be off by half or more, as one was in our test of HfVGe.", "Wavevectors q are in the reciprocal axes of the conventional cell.", "The remaining notes are on the crystal's structure and ground state.", "r²SCAN puts Cu's and Ag's filled d levels too high, so such a compound's gap is typically 0.8 to 1.5 eV too narrow, and can close."], "structure": {"cell": {"a": 8.141, "b": 5.401, "c": 7.264, "beta": 87.43}, "sites": [["Ag", "2a", 0, 0, 0], ["Ga", "2c", 0, 0, 0.5], ["Se", "4i", 0.365, 0, 0.2829], ["O", "4i", 0.2361, 0, 0.4649], ["O", "4i", 0.2873, 0, 0.083], ["O", "8j", 0.0144, 0.2518, 0.699]], "relaxed_in": "r²SCAN", "starting_structure": "a calculated one, made by putting other elements into a structure from the Materials Project or the Crystallography Open Database and relaxing it with the learned potential PET-OMat"}, "values": {"has_imaginary_modes": false, "highest_frequency_cm-1": 965, "optical_frequencies_at_gamma_cm-1": [48, 71, 78, 107, 115, 120, 144, 145, 177, 190, 216, 223, 250, 289, 317, 332, 343, 358, 372, 399, 409, 414, 424, 498, 510, 754, 778, 795, 818, 870, 877, 927, 960], "highest_longitudinal_frequency_at_gamma_cm-1": 965, "frequencies_at_zone_boundary_cm-1": {"q = (1, 0, 1/2)": [22, 61, 83, 85, 86, 88, 118, 124, 128, 152, 179, 180, 199, 211, 220, 244, 261, 283, 339, 339, 343, 388, 392, 430, 433, 434, 490, 519, 757, 784, 833, 835, 872, 917, 931, 951], "q = (0, 0, 1/2)": [24, 29, 49, 56, 68, 70, 97, 125, 129, 130, 154, 180, 181, 220, 234, 244, 289, 316, 346, 347, 358, 377, 400, 408, 418, 418, 510, 539, 754, 778, 796, 818, 877, 882, 961, 964], "q = (1, 0, 0)": [38, 41, 43, 87, 90, 107, 116, 124, 131, 152, 171, 176, 198, 218, 226, 246, 264, 283, 338, 340, 343, 378, 394, 429, 435, 437, 494, 516, 756, 786, 832, 837, 870, 918, 937, 948], "q = (1/2, 1/2, 0)": [47, 48, 68, 94, 96, 98, 116, 127, 150, 174, 197, 203, 211, 216, 241, 250, 250, 301, 307, 338, 373, 374, 402, 412, 429, 436, 479, 515, 779, 804, 817, 830, 869, 924, 936, 940], "q = (1/2, 1/2, 1/2)": [53, 56, 67, 86, 90, 109, 126, 131, 146, 171, 185, 203, 206, 218, 244, 251, 256, 296, 312, 336, 368, 371, 403, 422, 424, 430, 488, 512, 780, 802, 824, 825, 866, 913, 941, 943]}, "dispersion_cm-1": {"(ζ, 0, 0)": {"ζ = 0": [0, 0, 0, 48, 74, 78, 108, 115, 120, 144, 145, 177, 192, 223, 249, 250, 289, 317, 332, 343, 358, 372, 399, 409, 424, 454, 500, 510, 753, 778, 795, 843, 877, 912, 938, 960], "ζ = 1/2*": [32, 42, 61, 64, 66, 82, 106, 123, 125, 152, 157, 186, 193, 219, 228, 257, 268, 296, 331, 349, 359, 373, 398, 415, 430, 445, 489, 522, 754, 783, 814, 839, 873, 916, 937, 955], "ζ = 1": [38, 41, 43, 87, 90, 107, 116, 124, 131, 152, 171, 176, 198, 218, 226, 246, 264, 283, 338, 340, 343, 378, 394, 429, 435, 437, 494, 516, 756, 786, 832, 837, 870, 918, 937, 948]}, "(0, ζ, 0)": {"ζ = 0": [0, 0, 0, 55, 71, 78, 107, 117, 120, 144, 145, 190, 195, 216, 250, 283, 289, 317, 332, 343, 372, 379, 399, 409, 414, 424, 498, 510, 753, 795, 818, 870, 877, 883, 927, 960], "ζ = 1/2*": [45, 49, 75, 87, 100, 107, 117, 141, 148, 175, 180, 200, 207, 216, 247, 251, 269, 294, 311, 329, 366, 375, 404, 415, 428, 431, 498, 500, 792, 796, 816, 837, 865, 918, 936, 941], "ζ = 1": [38, 41, 43, 87, 90, 107, 116, 124, 131, 152, 171, 176, 198, 218, 226, 246, 264, 283, 338, 340, 343, 378, 394, 429, 435, 437, 494, 516, 756, 786, 832, 837, 870, 918, 937, 948]}, "(0, 0, ζ)": {"ζ = 0": [0, 0, 0, 48, 71, 78, 115, 120, 121, 144, 145, 177, 191, 219, 223, 250, 289, 318, 343, 349, 358, 372, 399, 409, 417, 424, 510, 538, 753, 778, 795, 820, 877, 882, 960, 965], "ζ = 1/4*": [18, 27, 35, 42, 64, 82, 110, 116, 127, 138, 149, 179, 187, 219, 227, 248, 289, 317, 344, 348, 358, 375, 399, 408, 418, 421, 510, 538, 754, 778, 795, 819, 877, 882, 960, 965], "ζ = 1/2": [24, 29, 49, 56, 68, 70, 97, 125, 129, 130, 154, 180, 181, 220, 234, 244, 289, 316, 346, 347, 358, 377, 400, 408, 418, 418, 510, 539, 754, 778, 796, 818, 877, 882, 961, 964]}}, "density_of_states": {"bin_width_cm-1": 50, "percent_of_modes": [5, 10, 11, 9, 8, 6, 6, 7, 9, 2, 3, 0, 0, 0, 0, 5, 6, 3, 6, 1]}, "mean_frequency_cm-1": 382, "mean_frequency_by_element_cm-1": {"Ag": 71, "Ga": 220, "Se": 338, "O": 452}, "debye_temperature_of_the_mean_frequency_K": 733, "widest_gap_cm-1": 213, "branch_groups": [{"branches": 26, "range_cm-1": [0, 454], "kinetic_energy_percent": {"O": 60, "Se": 17, "Ag": 12, "Ga": 11}}, {"branches": 2, "range_cm-1": [479, 539], "kinetic_energy_percent": {"O": 79, "Se": 15}}, {"branches": 8, "range_cm-1": [752, 965], "kinetic_energy_percent": {"O": 85, "Se": 14}}], "zero_point_energy_meV_per_atom": 71.1, "vibrational_free_energy_meV_per_atom": {"50 K": 71, "100 K": 68, "200 K": 56, "298 K": 37, "600 K": -57, "1000 K": -236}, "vibrational_entropy_J_per_K_mol_atoms": {"50 K": 2.6, "100 K": 7.2, "200 K": 15.5, "298 K": 22.2, "600 K": 36.7, "1000 K": 48.7}, "isochoric_heat_capacity_J_per_K_mol_atoms": {"50 K": 4.3, "100 K": 9.1, "200 K": 15.1, "298 K": 18.4, "600 K": 22.6, "1000 K": 24.0}, "isochoric_specific_heat_at_298_K_J_per_g_K": 0.477, "mean_on_site_force_constant_N_per_m": {"Ag": 43, "Ga": 254, "Se": 912, "O": 268}, "rms_displacement_along_one_axis_at_298_K_Å": {"Ag": 0.159, "Ga": 0.091, "Se": 0.088, "O": 0.126}, "rms_displacement_along_one_axis_at_0_K_Å": {"Ag": 0.052, "Ga": 0.04, "Se": 0.036, "O": 0.064}, "rms_displacement_by_axis_at_298_K_Å": {"Ag": {"a": 0.157, "b": 0.198, "c": 0.106}, "Ga": {"a": 0.099, "b": 0.081, "c": 0.093}, "Se": {"a": 0.1, "b": 0.077, "c": 0.086}, "O": {"a": 0.133, "b": 0.13, "c": 0.117}}}, "ground_state": {"method": "r²SCAN", "program": "dft", "energy_above_hull_meV_per_atom": 0, "magnetic_order": "none"}, "notes_on_the_results": {"notes": ["The zone's boundary is listed only where a wave doubles the cell. The softest mode there has 72% of its kinetic energy on Ag and 24% on O, and moves the atoms mostly along b. Ag moves furthest."]}, "run_times": {"this_property": ["r²SCAN single point (12 atoms, 192 k-points): 21 s on 4 vCPUs (AMD EPYC).", "r²SCAN single point, 100 runs: from 6 s (12 atoms, 192 k-points) to 32 s (24 atoms, 96 k-points) on 16 vCPUs (AMD EPYC), summing to 28 min.", "r²SCAN DFPT permittivity and Born charges with their ground state (12 atoms, 96 k-points, further k-points of its own for the field's response): 29 s on 16 vCPUs (AMD EPYC).", "phonopy, phonon spectrum and thermal properties from given force constants (12 atoms): 4 s on 4 vCPUs (AMD EPYC).", "phonopy, phonon density of states from given force constants (12 atoms): 2 s on 4 vCPUs (AMD EPYC).", "phonopy, phonon dispersion from given force constants (12 atoms): 2 s on 4 vCPUs (AMD EPYC).", "Together these used 7.6 vCPU-hours."]}}